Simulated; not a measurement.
{"step": "HCOOH* → HCO* + OH*", "covered_by": "acac*, 3 in the cell, or 1.7 a nm²", "abbreviations": {"acac": "acetylacetonate, C5H7O2"}, "face": "Rh(211)", "about": "Part of a network of reactions for the thermal atomic layer deposition of Rh on itself. The slab was cut from the crystal at rev-vdW-DF2's lattice (a = 3.811 Å), and is 8.4 Å thick, with its lowest 50% of atoms held. It has (111) terraces three atoms wide, between (100) steps. In rev-vdW-DF2's tests of this slab with Cl, CO and an adatom, a finer k-mesh than the energies' moved an energy of adsorption by up to 0.02 eV (1.3%), a wider cell (where the site was the same) by 0.006 eV (0.4%), and more held layers by 0.03 eV (1.7%), where the percentages are of those energies' mean size. The clean slab has no moment in rev-vdW-DF2, but r²SCAN+rVV10 has a magnetic state that is 2 meV an atom lower, which isn't used.", "method": "Plane-wave PAW DFT in our DFT code. rev-vdW-DF2 made the structures and vibrations, from starts that learned potentials proposed, and r²SCAN+rVV10, optB88-vdW and RPBE are single points on those structures. optB88-vdW is close kin to rev-vdW-DF2, so their agreement shows little. RPBE has no dispersion, so it binds large fragments too weakly, to the slab and to each other. A star marks what is adsorbed. Energies are electronic, with no zero-point energy unless they say so. PET-MAD ran with D3 dispersion. The slab is Rh120, with its lowest 60 atoms held, in a cell of 1.78 nm² by 25 Å, with a dipole correction. Its k-mesh is 2×2 shifted for structures and 2×2 shifted for energies, which are extrapolated from a Gaussian smearing of 0.2 eV. Each energy had a search for lower electronic states. rev-vdW-DF2's also tested for a magnet, and the other methods have spin only where it found one. In a bond or a structure the slab's atoms are marked (s) and the layer's (l), and z is from the slab's highest atom under the layer alone. Atoms count as bonded within 1.22 times the sum of their covalent radii plus 0.1 Å, and hollows of different stacking aren't told apart. Wavenumbers are with the slab held still, so by the reduced mass the stretch of a bond to one of its atoms is too low, by up to about half where that atom is much the lighter. The layer is held still too, so the stretch of a heavy atom's bond to one of its light atoms can be several times too low. The layer's copies are spectators, and whatever the equation names is added to them. Every structure has that same count, which stay whole on the slab but are arranged anew, and its energy is taken against the layer alone, as its own search arranged it, which needn't be the lowest way. What is added can squeeze the spectators into the rest of a small cell, which can cost more than on a wide face at this coverage. Only a metal atom that is added, bare or in a complex, may bond to spectators, and not if one of its ligands is their like. Any other bond to one counts as another species, and so as another step. Whether such a layer would form, or last at a process's temperature, isn't tested here. Each reactant and product is at its lowest found, in a cell of its own with the whole layer.", "the_layer_alone_in_rev-vdW-DF2": {"copies_by_their_bonds": {"C to 1 Rh (×2); O to 1 Rh (×2)": 2, "C to 1 Rh (×3); O to 1 Rh (×2)": 1}}, "search": "The learned potential PET-MAD began 18 scans and 40 guesses with the bonds half made, tried tops in 64 further arrangements of the spectators, and refined the lowest. DFT tried 3 of its lowest paths, and a lower one may exist. Moves between sites, of the spectators too, are taken to be faster than the step.", "known_errors": ["Against 15 barriers of small molecules on Ru, Rh, Ir and NiAl, derived from measurements (three are those of functionals that match molecular beams, one of them RPBE), the mean absolute error was 0.41 eV (46% of the mean size) in rev-vdW-DF2, 0.50 (55%) in r²SCAN+rVV10, 0.35 (39%) in optB88-vdW and 0.16 (18%) in RPBE. On average rev-vdW-DF2 put the 7 from the gas 0.56 eV (77%) too low, the 5 splittings on the surface 0.29 eV (31%) too low and the 3 recombinations 0.28 eV (22%) too high. In rev-vdW-DF2, 29 differences between them of over 0.2 eV (0.87 on average) were 58% off, and 86% had the right sign. So rev-vdW-DF2 missed our pass mark (0.2 eV and 25%, with differences under 50% off and 85% right in sign). RPBE met it. Trends between faces are barely tested. No measured case had a halogen, a precursor or a large ligand, or was on Mo or a silicide.", "That check is of clean faces. Among spectators only two values were checked, water's binding among O on Ru and CO's barrier to burning among O on Rh (with 0.44 of a layer, against the measured 0.5), and the mean absolute error was 0.18 eV (20% of the mean size) in rev-vdW-DF2, 0.33 (37%) in r²SCAN+rVV10, 0.18 (21%) in optB88-vdW and 0.27 (30%) in RPBE. These are too few for a pass.", "A lower arrangement may exist. A fragment that is no step's reactant has seldom had such a start.", "Of 161 random states and tops on covered faces, a search twice as long from another seed found one lower by over 0.1 eV for 29 (18%), by 1.12 eV at most, and only a higher one for 25. It found one for 1 of the 2 that had none.", "In 14 random cases with no spin in the narrower cells, VASP's r²SCAN+rVV10 gave the saddles' heights over their two ends within 0.008 eV of this program's on average (1.0% of their mean size), and 0.04 eV at worst."], "outcome": "The top is a saddle that was converged on DFT's forces, with a negative curvature along its mode. DFT relaxations from its two sides gave the structures before and after it. Those could stop at 0.05 eV/Å, so either may be a shelf and no true minimum.", "top_above_the_reactants_eV": {"covered": {"rev-vdW-DF2": 0.49, "r²SCAN+rVV10": 0.47, "optB88-vdW": 0.49}, "clean": {"rev-vdW-DF2": 0.65, "r²SCAN+rVV10": 0.61, "optB88-vdW": 0.64, "RPBE": 0.89}}, "top_above_the_free_molecule_eV": {"covered": {"rev-vdW-DF2": -0.45, "r²SCAN+rVV10": -0.68, "optB88-vdW": -0.52, "RPBE": 0.48, "range": "1.16 eV, 218% of their mean size (0.23 eV without RPBE)", "signs": "differ, but only by RPBE's"}, "clean": {"rev-vdW-DF2": -0.35, "r²SCAN+rVV10": -0.59, "optB88-vdW": -0.39, "RPBE": 0.51}}, "top_above_the_products_eV": {"covered": {"rev-vdW-DF2": 1.09, "r²SCAN+rVV10": 1.17, "optB88-vdW": 1.07, "RPBE": 1.17, "range": "0.10 eV, 9% of their mean size (0.10 eV without RPBE)"}, "clean": {"rev-vdW-DF2": 1.19, "r²SCAN+rVV10": 1.41, "optB88-vdW": 1.08, "RPBE": 0.95}}, "reaction_energy_eV": {"covered": {"rev-vdW-DF2": -0.59, "r²SCAN+rVV10": -0.7, "optB88-vdW": -0.58, "signs": "agree"}, "clean": {"rev-vdW-DF2": -0.54, "r²SCAN+rVV10": -0.8, "optB88-vdW": -0.45, "RPBE": -0.06}}, "rise_of_the_top_from_the_clean_face_eV": {"rev-vdW-DF2": -0.1, "r²SCAN+rVV10": -0.09, "optB88-vdW": -0.13, "RPBE": -0.03, "range": "0.10 eV, of values near zero (0.04 eV without RPBE)", "signs": "too near zero to tell"}, "rates": {"about": "By transition-state theory, at kT/h over the highest in free energy of the top and the two sides, with no tunnelling, diffusion or count of equivalent paths. Where two fragments meet, a constant is per site, and is to be multiplied by both coverages. The adsorbate's atoms vibrate harmonically on a rigid slab, with imaginary modes and those under 50 cm⁻¹ raised to that, which understates the entropy of what is loosely bound. They leave out the layer's own vibrations and the entropy of its arrangements.", "°C": [200, 300, 400], "forward": {"rev-vdW-DF2_zero_point_change_to_the_top_eV": -0.07, "rev-vdW-DF2_prefactor_over_the_top_at_300_°C_per_s": "4.8e+11", "log10_rate_constant_per_s": {"rev-vdW-DF2": [7.1, 7.9, 8.5], "r²SCAN+rVV10": [7.3, 8.1, 8.7], "optB88-vdW": [7.2, 8.0, 8.6], "RPBE": [5.3, 6.4, 7.2], "range": [2.0, 1.7, 1.5], "range_without_RPBE": [0.2, 0.2, 0.2]}}, "backward": {"rev-vdW-DF2_zero_point_change_to_the_top_eV": 0.0, "rev-vdW-DF2_prefactor_over_the_top_at_300_°C_per_s": "2.6e+12", "log10_rate_constant_per_s": {"rev-vdW-DF2": [0.9, 2.9, 4.3], "r²SCAN+rVV10": [0.0, 2.2, 3.7], "optB88-vdW": [1.0, 3.0, 4.4], "RPBE": [0.0, 2.2, 3.7], "range": [1.0, 0.8, 0.7], "range_without_RPBE": [1.0, 0.8, 0.7]}}, "from_the_gas": {"about": "Of an ideal gas that is trapped at every collision, and then either leaves or takes this step, on 15 sites a nm². It assumes a free way to where the path begins, which may be a ready hole in the layer, so the real chance may be orders of magnitude lower.", "collisions_per_site_and_s_at_10_Pa": [12000.0, 11000.0, 10000.0], "log10_chance_per_collision_if_the_way_in_is_free": {"rev-vdW-DF2": [-0.1, -0.5, -1.0], "r²SCAN+rVV10": [0.0, 0.0, -0.1], "optB88-vdW": [0.0, -0.2, -0.5], "RPBE": [-9.5, -8.6, -7.9], "range": [9.5, 8.6, 7.8], "range_without_RPBE": [0.1, 0.5, 0.9]}}}, "in_rev-vdW-DF2": {"apart": {"HCOOH*": "O to 1 Rh", "HCO*": "C to 1 Rh; O to 1 Rh", "OH*": "O to 2 Rh"}, "along_the_path": {"before": {"eV_against_the_top_on_the_structures_mesh": -0.38, "parting_C2–O4_Å": 1.36, "bonded": "O to 2 Rh; C to 1 Rh"}, "top": {"eV_against_the_top_on_the_structures_mesh": 0.0, "parting_C2–O4_Å": 1.97, "bonded": "O to 1 Rh (×2); C to 1 Rh"}, "after": {"eV_against_the_top_on_the_structures_mesh": -0.24, "parting_C2–O4_Å": 3.23, "bonded": "O to 1 Rh (×2); C to 1 Rh"}}, "at_the_top": {"bonds_to_the_slab_Å": {"O1–Rh(s)": [2.12], "C2–Rh(s)": [2.0], "O4–Rh(s)": [2.08]}, "own_bonds_Å": {"O1–C2": 1.27, "C2–H3": 1.11, "O4–H5": 0.98}, "bader_charge_e": -0.59, "bader_charges_e": {"O1": -1.06, "C2": 0.79, "H3": 0.09, "O4": -0.95, "H5": 0.53}, "work_function_eV": {"the_layer_alone": 4.52, "with_it": 4.52}, "wavenumbers_cm-1": "272i 116 159 178 323 375 392 513 684 770 870 1134 1343 2898 3576", "to_the_nearest_spectators_Å": ["O4–H(l) 2.47", "O1–O(l) 3.74", "H3–H(l) 4.19"], "structure_Å": "O1 0.00 0.00 1.94; C2 -0.68 1.04 1.72; H3 -1.02 1.67 2.57; O4 -2.49 0.39 1.33; H5 -2.41 -0.53 1.67; Rh(s) 0.29 -0.65 -0.05; Rh(s) -0.32 1.95 -0.02; Rh(s) -2.19 0.24 -0.73; H(l) -4.89 0.47 1.89; O(l) 0.74 -3.66 2.04; H(l) 1.63 4.91 2.76"}}, "notes": ["Some of the clean face's values are from a cell of another width."], "doubts": ["The barrier to getting through the layer from the gas has no estimate here, and may be what limits this step."], "run_times": ["a search for a fragment's layers with the learned potential PET-MAD (260 atoms): 11,988 s on 16 vCPUs (AMD EPYC).", "anneals by molecular dynamics, and relaxations with a learned potential, and not DFT (162 atoms): 139 s on one shared H100.", "relaxations with a learned potential, and not DFT (162 atoms): 3 s on one shared H100.", "rev-vdW-DF2 relaxation of a slab in our DFT code, 4 runs (162 atoms): 449 to 1,946 s each on 16 vCPUs (AMD EPYC).", "rev-vdW-DF2 single point on a slab in our DFT code, with a search for lower electronic states, 4 runs (162 to 167 atoms): 250 to 735 s each on 16 vCPUs (AMD EPYC, Intel Xeon).", "a search for a fragment's poses with the learned potential PET-MAD (125 atoms): 779 s on 16 vCPUs (AMD EPYC).", "a search for a step's saddles with the learned potential PET-MAD, 2 runs (125 to 167 atoms): 1,231 to 2,299 s each on 16 vCPUs (AMD EPYC).", "a search for a fragment's poses among spectators with the learned potential PET-MAD (167 atoms): 983 s on 16 vCPUs (AMD EPYC).", "rev-vdW-DF2 search for a saddle and its ends in our DFT code, with the learned potential PET-MAD choosing the steps (167 atoms): 4,049 s on 16 vCPUs (Intel Xeon).", "r²SCAN+rVV10 single point on a slab in our DFT code, with a search for lower electronic states, 2 runs (162 to 167 atoms): 286 to 340 s each on 16 vCPUs (AMD EPYC).", "optB88-vdW single point on a slab in our DFT code, with a search for lower electronic states, 2 runs (162 to 167 atoms): 106 to 138 s each on 16 vCPUs (AMD EPYC).", "RPBE single point on a slab in our DFT code, with a search for lower electronic states, 2 runs (162 to 167 atoms): 85 to 128 s each on 16 vCPUs (AMD EPYC, Intel Xeon).", "rev-vdW-DF2 force constants of an adsorbate by finite differences in our DFT code (167 atoms): 1,405 s on 16 vCPUs (AMD EPYC)."]}